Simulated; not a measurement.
{"formula": "K2ThSeS2", "space_group": "C2/m", "property": "point defect", "of": {"defect": "Se on S's site"}, "method": {"name": "HSE06 supercell at one k-point, with the atoms held where r²SCAN+rVV10 left them after a search in PBEsol, and corrected for its size", "program": "VASP 6.6.1, with our DFT code for the band gap and the permittivities, and pydefect 0.10.1 for the correction"}, "notes": ["Charges from +2 to −2 were calculated, in a supercell of 48 atoms whose images lie 11.7 Å apart. There, at one mean-value k-point, away from Γ, VASP relaxed 16 defect structures with PBEsol, and then, with r²SCAN+rVV10, the best at each charge that the defect held. A relaxation stops, often at its first step in the second functional, once it is predicted to gain under 4 meV more in the first or 8 meV in the second, and that gain is counted. One that runs out of steps may have up to 50 meV left. The size correction (after Kumagai and Oba) uses a static permittivity of 7.9 to 12.6 by axis.", "An electron that might trap itself beside it wasn't sought.", "The remaining notes are on the crystal's structure and ground state.", "The gap in r²SCAN+rVV10 is typically 20 to 30% too narrow, by our tests."], "caution": "Some of these results are doubtful; see the notes after them.", "values": {"stable_charges": null, "transition_levels": null}, "structure": {"cell": {"a": 7.461, "b": 12.997, "c": 7.827, "beta": 109.2}, "sites": [["K", "2a", 0, 0, 0], ["K", "2d", 0, 0.5, 0.5], ["K", "4g", 0, 0.3378, 0], ["Th", "4h", 0, 0.1721, 0.5], ["Se", "4i", 0.2124, 0, 0.7196], ["S", "8j", 0.2424, 0.1845, 0.291]], "relaxed_in": "r²SCAN+rVV10", "starting_structure": "a calculated one, made by putting other elements into a structure from the Materials Project or the Crystallography Open Database and relaxing it with the learned potential PET-OMat"}, "ground_state": {"method": "r²SCAN+rVV10", "program": "our DFT code", "energy_above_hull_meV_per_atom": 6, "magnetic_order": "none"}, "notes_on_the_results": {"notes": ["VASP then ran HSE06 on three of the defect's structures and on the perfect cell, with the atoms held. Those are the states that were stable in r²SCAN or might become so, and the hybrid hasn't tested any other charge. The valence-band top is the perfect cell's highest level, moved by r²SCAN's step from its k-point to the true top, and the gap of 3.7 eV is HSE06's by our DFT code. These values leave out spin–orbit coupling, which narrows the ground state's gap by 0.06 eV.", "Its levels in HSE06 aren't settled, since the study in r²SCAN, with self-interaction taken out, traps a hole on it, and the hybrid binds it less than that study does, and by under 0.6 eV if at all, on a structure from that study.", "Counting from the valence-band top, the study from r²SCAN+rVV10's energies, in the same gap, has (+1/0) at 0.44 eV. That study's energy at a charge of +1 isn't plain r²SCAN's, whose self-interaction tends to spread a carrier. The trapped hole's energy is taken from its orbital, as calculated in the same structure without that carrier. Not all of that study's levels are settled.", "These further numbers aren't settled. By HSE06's own states, at +2, +1 and 0, the metastable (+1/0) lies 0.14 eV above the valence-band top, and (+2/0) lies 0.35 eV above the valence-band top."], "on_the_method": {"known_error": "This sort of defect wasn't checked systematically, but donors' levels deeper than 0.1 eV were 0.3 eV from measured ones on average, and anion vacancies' 0.5 eV."}}, "run_times": {"this_property": ["Our DFT code, r²SCAN single point, 2 runs (12 atoms): 9 s (3×3×3 k-mesh) and 28 s (108 k-points) on 4 vCPUs (Intel Xeon).", "Our DFT code, r²SCAN single point with band energies (12 atoms, 3×3×3 k-mesh, bands at 69 k-points): 14 s on 16 vCPUs (Intel Xeon).", "Our DFT code, r²SCAN single point with band energies, 2 runs (12 atoms): 16 s (3×3×3 k-mesh, bands at 10 k-points) and 23 s (4×4×4 k-mesh, bands at 4 k-points) on 4 vCPUs (Intel Xeon).", "Our DFT code, HSE06 single point with band energies (12 atoms, 20 k-points, bands at 1 k-point): 59 s on 16 vCPUs (Intel Xeon).", "Our DFT code, r²SCAN DFPT Γ-point phonons, permittivity and Born charges with their ground state (12 atoms, 3×3×3 k-mesh, further k-points of its own for the field's response): 19 s on 16 vCPUs (AMD EPYC).", "pydefect, finite-size charge corrections, 23 runs: 2 to 4 s each on 4 vCPUs, summing to 66 s.", "Its runs, timed or not, include those on the perfect crystal, and the semilocal search for the defect's structures."]}}